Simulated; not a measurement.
{"formula": "Au3In", "space_group": "I4/mmm", "property": "orbital make-up of the electronic states", "method": {"name": "r²SCAN, with Löwdin's projections of the states", "program": "our DFT code", "known_error": "In our tests on 61 crystals, our DFT code and VASP agreed within 0.05 eV on a centre and 1 point on a share nine times in ten, but another choice of orbitals often changes a share by 10 to 60% of itself, and typically moves a centre by 0.1 eV, or by 0.3 for an early metal's d and 0.7 for a metal's p."}, "notes": ["Our DFT code projects the states on free atoms' orbitals, made orthogonal by Löwdin's method, and our own script averages over energy, so counts and shares are approximate.", "A shell's centre is the mean energy of the middle 80% of its filled states, over all its element's atoms, and its marks are the means around their 10% and 90% points. Its count includes its share of the bonds, so a formally empty shell has one too.", "Energies are from the Fermi level, and states are counted down to −12 eV, or −17 for In 5s and In 5p. A shell may have gaps between its marks, so its centre is a mean and needn't be a level. Weight in a distant band can pull a mark far out, and the centre too.", "Densities of states are of both spins, and are converged to about 5%, except beside narrow peaks and in dips. Those at the Fermi level are averaged over about 0.1 eV, so beside a steep edge they take in its tail.", "The rest of the states lies in shells that aren't named, such as most elements' outer s, or in no orbital, as between the atoms. Most metals' empty p shells aren't projected on, so their neighbours' counts and shares take in part of that weight.", "These states are calculated without spin–orbit coupling, which would split Au 5d and In 5p."], "values": {"filled_shells": {"Au 5d": {"electrons_per_atom": 9.7, "centre_eV": -4.69, "lower_mark_eV": -6.4, "upper_mark_eV": -2.9}, "In 5s": {"electrons_per_atom": 1.3, "centre_eV": -6.15, "lower_mark_eV": -9.2, "upper_mark_eV": -0.9}, "In 5p": {"electrons_per_atom": 2.4, "centre_eV": -4.26, "lower_mark_eV": -7.6, "upper_mark_eV": -0.6}}, "states_at_the_fermi_level_per_eV_per_atom": 0.29, "mean_states_per_eV_per_atom_in_ranges_from_the_fermi_level": {"−1.5 to 0 eV": 0.31, "−0.3 to 0 eV": 0.31, "0 to 0.3 eV": 0.27, "0 to 1.5 eV": 0.29}, "shares_at_the_fermi_level_percent": {"In 5p": 32, "Au 5d": 21, "In 5s": 13, "the rest": 34}, "states_at_the_fermi_level_per_eV_per_atom_of_its_element": {"Au 5d": 0.08, "In 5s": 0.15, "In 5p": 0.37}}, "structure": {"cell": {"a": 4.148, "c": 8.543}, "sites": [["Au", "2a", 0, 0, 0], ["Au", "4d", 0, 0.5, 0.25], ["In", "2b", 0, 0, 0.5]], "relaxed_in": "r²SCAN", "starting_structure": "a calculated one from the Alexandria database"}, "ground_state": {"method": "r²SCAN", "program": "our DFT code", "energy_above_hull_meV_per_atom": 9, "magnetic_order": "none"}, "notes_on_the_results": {"notes": ["Within 1.5 eV of the Fermi level the density of states, per eV and atom and averaged over about 0.1 eV, is highest (0.43) at +1.15 eV. Within 1.5 eV of the Fermi level it is lowest (0.19) at +0.60 eV.", "The remaining notes are on the crystal's structure and ground state.", "Another structure of this formula, a measured one (COD 1510500) in space group Pmmn, lies 8 meV per atom below the crystal."]}, "run_times": {"this_property": ["Our DFT code, r²SCAN single point with density of states (4 atoms, 10×10×10 k-mesh, 18×18×18 k-mesh for the density of states): 24 s on 4 vCPUs (AMD EPYC)."]}}